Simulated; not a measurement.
{"formula": "LaFe10Si2", "space_group": "Immm", "property": "magnetocrystalline anisotropy and orbital moments", "method": {"name": "r²SCAN with spin–orbit coupling, in the projected form, by second variation, summed by tetrahedra, without the spins' canting", "program": "dft", "known_error": "On 20 ferromagnetic metals in our tests, given their measured structures and orders, it had the measured easy direction for 16 and the anisotropy constant within a factor of two for 10, but another order can reverse its sign. r²SCAN has no unique form for spins that can tilt. On 60 random magnets with small cells, in the DFT code but with smearing, older PAW data and coarser k-meshes, the spin–orbit part in its multicollinear form, which we trust less, differed from the projected form's by a median of 21%, and had the other sign for 6."}, "notes": ["The anisotropy field is 2K/M, the magnetic hardness is √(K/μ₀M²), and the bound on the energy product is for a coercivity as large as that field.", "The anisotropy is for 0 K, and includes the dipolar energy. We haven't tested the orbital moments against measurements.", "An element's sites are numbered as they come in the structure.", "The remaining notes are on the crystal's structure and ground state.", "r²SCAN puts the magnetic metals Cr, Fe and Co too low in energy beside many of their compounds, so one that has been made can seem unstable, most of all where that element is among its competing phases.", "r²SCAN can give a metal moments that are too large, or that the real one lacks, and can choose the wrong order."], "structure": {"cell": {"a": 4.766, "b": 8.51, "c": 8.6}, "sites": [["La", "2a", 0, 0, 0], ["Fe", "4g", 0, 0.3583, 0], ["Fe", "4h", 0, 0.2746, 0.5], ["Fe", "4i", 0, 0, 0.3615], ["Fe", "8k", 0.25, 0.25, 0.25], ["Si", "4j", 0.5, 0, 0.2428]], "relaxed_in": "r²SCAN", "starting_structure": "a guess, made by putting other elements into another crystal's structure, and relaxing or resizing it with learned potentials"}, "values": {"anisotropy_constant_MJ_per_m3": 0.32, "anisotropy_energy_meV_per_magnetic_atom": 0.035, "easy_axis": "c", "hard_axis": "a", "direction_is_clear_of_the_k_point_error": true, "anisotropy_field_T": 0.5, "magnetic_hardness_parameter": 0.39, "bound_on_the_energy_product_kJ_per_m3": 451, "spin_magnetisation_T": 1.64, "orbital_moments_μB": {"spins along c": {"La": -0.012, "Fe1": 0.058, "Fe2": 0.045, "Fe3": 0.049, "Fe4": 0.05, "Si": -0.003}, "spins along b": {"La": -0.01, "Fe1": 0.05, "Fe2": 0.052, "Fe3": 0.049, "Fe4": 0.046, "Si": -0.002}}}, "ground_state": {"method": "r²SCAN", "program": "dft", "energy_above_hull_meV_per_atom": 79, "magnetic_order": "ferromagnetic"}, "notes_on_the_results": {"notes": ["Spin–orbit coupling is added to the collinear state by second variation. In r²SCAN the spin moments within atomic spheres are La −0.28, Fe1 2.78, Fe2 2.78, Fe3 2.86, Fe4 2.46, Si −0.11 μB.", "The easiest direction is c. Spins along b cost 0.0353 meV per magnetic atom more, and along a, the hardest, 0.0543. The barrier between the first two is K = 0.324 MJ/m³, to within about 0.031 from the k-points and how they are summed.", "In meV per magnetic atom, the energy along b less that along c is made of +0.0080 from spin–orbit coupling in second variation with smearing, +0.0067 from removing the smearing and +0.0206 from the dipolar fields between the atoms (without a sample's shape). Half the change in each element's spin–orbit energy is La +0.0021, Fe +0.0036, Si +0.0001. That splits what two elements cause together equally between them, and would add up to the first part if second order were exact. The shares leave out what removing the smearing adds, so they are at best a rough guide to which element causes the anisotropy.", "Orbital moments are means over a site's atoms, projected on orthogonalised (Löwdin) atomic orbitals, in second variation, and positive where parallel to the atom's spin.", "The dipolar part is summed over the spin density of the run without spin–orbit coupling. It leaves out each atom's field on itself, taking an atom to be all the points that lie nearest to it. With touching spheres as the atoms, it would be +0.0204 meV per magnetic atom, in place of +0.0206.", "In its projected form, r²SCAN sees the spin density only along the direction that is being tested, so a tilt of the spins away from that direction has no exchange field. Symmetry lets the spins cant when they lie along some of these directions. The projected form leaves out the energy of that canting, which can exceed the whole anisotropy, and reverse its sign.", "The finest k-mesh has 2,592 points. The directions' energies are summed on it by tetrahedra, which have no smearing but converge more slowly with the k-mesh. The density, the spin and orbital moments and the elements' shares have a Gaussian smearing of 0.1 eV. The PAW data and the cutoff, of 561 eV, are the defaults of the DFT code."]}, "run_times": {"this_property": ["r²SCAN single point (13 atoms, 324 k-points, spin-polarised): 59 s on 8 vCPUs (Intel Xeon).", "NumPy and SciPy, dipolar sum over the spin density: 12 s on 8 vCPUs (Intel Xeon).", "r²SCAN single point with force-theorem magnetic anisotropy, continued from the converged state (13 atoms, 324 k-points, 2,592-point k-mesh for the non-self-consistent bands, spin-polarised): 12 min on 8 vCPUs (Intel Xeon).", "Together these used 1.7 vCPU-hours."]}}